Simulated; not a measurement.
{"formula": "Sc2Rh5ZnB2", "space_group": "P4/mbm", "property": "phonon-limited electrical resistivity", "method": {"name": "Harmonic phonons and their coupling to the electrons by linear response in r²SCAN, without spin–orbit coupling, and then the Boltzmann equation, whose result our own script scales to the converged plasma energy", "program": "dft", "known_error": "In our tests it gave 0.35 to 1.6 times the measured resistivities of 37 compounds, and typically 0.85 times."}, "notes": ["The mesh of phonons stands for a supercell 11 Å wide. The electrons' smearing of 0.4 eV, with which the phonons were calculated, can hide a weak charge-density wave. For the sums over the Fermi surface, the phonons and their coupling were interpolated onto a much denser mesh.", "The resistivity that is given without an axis is the inverse of the conductivity's mean over directions, the mean free path is a mean too, and the plasma energy a root mean square.", "In our tests on 20 superconductors, λ in r²SCAN was typically 1.5 times the value inferred from experiment."], "caution": "Some of these results are doubtful; see the notes after them.", "structure": {"cell": {"a": 9.277, "c": 3.038}, "sites": [["Sc", "4g", 0.1754, 0.6754, 0], ["Rh", "2c", 0, 0.5, 0.5], ["Rh", "8j", 0.0705, 0.2169, 0.5], ["Zn", "2a", 0, 0, 0], ["B", "4g", 0.374, 0.874, 0]], "relaxed_in": "r²SCAN", "starting_structure": "a calculated one from the Materials Cloud three-dimensional crystals database, as copied in the data set Massive Atomic Diversity"}, "values": {"resistivity_300K_microohm_cm": 36, "resistivity_by_axis_300K_microohm_cm": {"a": 42, "c": 27}, "resistivity_rise_300K_percent_per_K": 0.39, "resistivity_77K_microohm_cm": 5.1, "resistivity_of_8nm_wire_along_best_of_three_axes_300K_microohm_cm": 36, "current_weighted_mean_free_path_300K_nm": 6.5, "drude_lifetime_300K_fs": 14, "electronic_thermal_conductivity_by_wiedemann_franz_300K_W_per_m_K": 20, "plasma_energy_eV": 3.2, "plasma_energy_by_axis_eV": {"a": 2.8, "c": 3.9}, "root_mean_square_fermi_speed_1e6_m_per_s": 0.34, "states_of_both_spins_at_fermi_level_per_eV_per_atom": 0.43, "electron_phonon_coupling_lambda": 0.33, "transport_electron_phonon_coupling": 0.32, "phonon_energy_below_which_half_of_the_transport_coupling_lies_meV": 17, "phonon_energy_below_which_half_of_the_resistivity_at_77K_lies_meV": 14}, "ground_state": {"method": "r²SCAN", "program": "dft", "energy_above_hull_meV_per_atom": 0, "magnetic_order": "none"}, "notes_on_the_results": {"notes": ["In μΩ cm, the resistivity is 1207 times the transport coupling, λ_tr, over the square of the plasma energy in eV, times 0.91 for how fully 300 K excites the phonons, and times 1.02 for the rest: the current favours the states that scatter least, and the bands change within kT of the Fermi level. The rise with temperature and the value at 77 K are by Ziman's formula, which at 77 K lay 10 to 80% above the full Boltzmann equation in our tests.", "The wire is a square one along c, the best of three directions at right angles, whose walls scatter every electron diffusely. Wires in other directions may differ: in our two tests on cubic metals, they gave up to 7% more in NiAl, and about twice as much in ReO₃.", "The mean free path isn't scaled to the converged plasma energy, and its convergence with the mesh for the Fermi surface wasn't checked. With an eighth of the points on the mesh for the Fermi surface, the resistivity comes out within 1%, and the wire's differs by 2%. The full mesh's density of states is within 3% of the converged one. The phonons' own mesh wasn't refined. At q = (0.5, 0, 0), q = (0.5, 0, 0.5), q = (0.5, 0.5, 0) and q = (0.5, 0.5, 0.5) in the reciprocal axes of the cell that is given, where a distortion would double the primitive cell, the phonons are merely interpolated, so an instability there could be missed."]}, "run_times": {"this_property": ["r²SCAN single point (20 atoms, 32 k-points): 13 s on 4 vCPUs (Intel Xeon).", "r²SCAN single point (20 atoms, 352 k-points): 7 s on 16 vCPUs (AMD EPYC).", "r²SCAN relaxation (20 atoms, 144 k-points, 2 steps): 5 s on 16 vCPUs (AMD EPYC).", "r²SCAN DFPT electron–phonon coupling with its ground state, Boltzmann resistivity and Eliashberg equations (20 atoms, 108 k-points, 4-point q-mesh, 2,048-point fine k- and q-mesh): 2.1 h on 60 vCPUs (Intel Xeon).", "Together these used 124 vCPU-hours."]}}